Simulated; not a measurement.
{"formula": "TiFe", "space_group": "Pm-3m", "property": "sound speeds, the Debye temperature, and rough estimates of the thermal conductivity", "method": {"name": "Christoffel's equation for sound, starting from the crystal as relaxed in r²SCAN+rVV10", "program": "dft", "run_in": "r²SCAN+rVV10", "by_quantity": ["Debye temperature, longitudinal speed of sound, transverse speed of sound: r²SCAN+rVV10, from the elastic constants"], "in_general": "The elastic constants, from strained cells in the ground state's own method, give the speeds and the Debye temperature. Cahill's model gives the conductivity of a glass, and Slack's formula a rough one for the crystal, with no scattering calculated and the anharmonicity guessed from Poisson's ratio. In our test on 51 measured crystals, with r²SCAN's elastic constants, Slack's was typically off by a factor of 2.6, either way. The ground state's own program gives the stresses. Our own scripts fit the elastic constants to them, and apply the published formulas."}, "structure": {"cell": {"a": 2.93}, "sites": [["Ti", "1a", 0, 0, 0], ["Fe", "1b", 0.5, 0.5, 0.5]], "relaxed_in": "r²SCAN+rVV10", "starting_structure": "a measured one from the Crystallography Open Database"}, "values": {"longitudinal_sound_speed_of_a_polycrystal_in_km/s": 7.36, "shear_sound_speed_of_a_polycrystal_in_km/s": 4.18, "Debye_mean_of_the_sound_speeds_in_km/s": 4.61, "highest_sound_speed_in_any_direction_in_km/s": 7.96, "lowest_sound_speed_in_any_direction_in_km/s": 3.73, "acoustic_impedance_of_a_polycrystal_in_MRayl": 50.4, "Debye_temperature_from_the_elastic_constants_in_K": 590, "least_lattice_thermal_conductivity_at_300_K_by_Cahill's_model_in_W/(m_K)": 1.28, "lattice_thermal_conductivity_at_300_K_by_Slack's_formula_in_W/(m_K)": null}, "notes_on_the_results": {"notes": ["Sound, from the elastic constants by the DFT code's r²SCAN+rVV10: in a polycrystal 7.36 km/s lengthwise and 4.18 in shear, from a bulk modulus of 211 GPa, a shear modulus of 119 GPa and a density of 6.84 g/cm³. Its acoustic impedance is 50.4 MRayl.", "The three waves' speeds in km/s are 7.96, 3.73 and 3.73 along a. Over all directions they range from 3.73 to 7.96.", "Debye temperature: 590 K, from a mean speed of 4.61 km/s, which is over the single crystal's directions and weights the slowest waves most.", "Cahill's model gives 1.28 W/(m K) at 300 K for the conductivity that its lattice would have as a glass, which is roughly the least that it could have.", "In r²SCAN+rVV10 it is a metal, whose electrons carry and scatter heat, so Slack's estimate is left out."]}, "run_times": {"this_calculation": ["r²SCAN+rVV10 relaxation in a fixed cell for the elastic constants, 2 runs (2 atoms, 28×28×28 k-mesh, 1 step): 11 to 44 s each on 16 vCPUs."]}}